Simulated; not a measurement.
{"formula": "Ga4As3P", "space_group": "P-43m", "property": "point defect", "of": {"defect": "As on Ga's site"}, "method": {"name": "r²SCAN supercell at one k-point, searched from several starting structures in PBEsol, corrected for its size, and set against HSE06's band edges", "program": "VASP 6.6.1, with our DFT code for the band edges and the permittivity, and pydefect 0.10.1 for the correction", "known_error": "This sort of defect wasn't checked systematically, but donors' levels deeper than 0.1 eV were 0.4 eV from measured ones on average, and anion vacancies' 0.6 eV; formation energies were 0.5 eV off for Schottky and Frenkel pairs, nearly all in halides, and a like calculation of neutral oxygen vacancies was 0.8 eV off."}, "notes": ["Charges from +2 to 0 were calculated, in a supercell of 48 atoms whose images lie 9.7 Å apart. There, at one mean-value k-point, away from Γ, VASP relaxed nine defect structures with PBEsol, and then, with r²SCAN, the best at each charge that the defect held. A relaxation stops, often at its first step in the second functional, once it is predicted to gain under 4 meV more in the first or 8 meV in the second, and that gain is counted. One that runs out of steps may have up to 50 meV left. The size correction (after Kumagai and Oba) uses a static permittivity of 12.9.", "Only the nearest neighbours are listed, so longer bonds may be left out.", "The remaining notes are on the crystal's structure and ground state.", "The gap in r²SCAN is typically 20 to 30% too narrow, by our tests."], "caution": "Some of these results are doubtful; see the notes after them.", "values": {"host_band_gap_eV": 1.67, "stable_charges": [2, 1, 0], "further_charges_may_be_stable": true, "transition_levels": [{"charges": "+2/+1", "above_valence_band_eV": 0.43, "below_conduction_band_eV": 1.24}, {"charges": "+1/0", "above_valence_band_eV": 0.82, "below_conduction_band_eV": 0.85}], "formation_energy_with_fermi_level_at_valence_band_top_eV": {"+2": 0.5, "+1": 0.93, "0": 1.75}, "formation_energy_with_fermi_level_in_mid_gap_eV": 1.75, "growth_for_these_energies": {"favours_the_defect": "most", "chemical_potentials_from_elements_at_0_K_eV": {"As": 0.0, "Ga": -0.91}, "in_equilibrium_with": ["the phases into which the crystal would decompose, in its place", "elemental As", "solid GaP from the Materials Project"]}, "opposite_growth": {"chemical_potentials_from_elements_at_0_K_eV": {"As": -0.91, "Ga": 0.0}, "in_equilibrium_with": ["the phases into which the crystal would decompose, in its place", "elemental Ga", "solid GaP from the Materials Project"], "adds_to_formation_energy_eV": 1.81}, "unpaired_electrons": {"+2": 0, "+1": 1, "0": 0}, "capture_of_a_carrier": {"charge_before": 1, "captures": "electron", "zero_phonon_line_eV": 0.85, "relaxation_energy_eV": 0.18, "mean_phonon_energy_meV": 28, "huang_rhys_factor": 6.4, "classical_barrier_to_nonradiative_capture_eV": 0.63, "emission_peak_if_radiative_eV": 0.67, "emission_width_at_300_K_eV": 0.24}}, "structure": {"cell": {"a": 5.611}, "sites": [["Ga", "4e", 0.2457, 0.2457, 0.2457], ["As", "3c", 0, 0.5, 0.5], ["P", "1a", 0, 0, 0]], "relaxed_in": "r²SCAN", "starting_structure": "an ordered model of a disordered alloy, made by putting other elements into a structure from the Materials Project or the Crystallography Open Database and relaxing it with the learned potential PET-OMat"}, "ground_state": {"method": "r²SCAN", "program": "our DFT code", "energy_above_hull_meV_per_atom": 5, "magnetic_order": "none"}, "notes_on_the_results": {"notes": ["Aligned by the mean electrostatic potential, HSE06's valence-band top lies 0.18 eV below r²SCAN's, and its conduction-band bottom 0.23 eV above r²SCAN's, whose gap is 1.26 eV with the supercell's settings. Unless it is said below, a deep level stays put while those edges move, so its depth changes by that edge's shift.", "At a charge of +2, it has 1 P at 2.38 Å and 3 As at 2.47 Å, where Ga had 1 P at 2.39 Å and 3 As at 2.44 Å. At a charge of +1, with one unpaired electron and 77% of the atoms' spin on one P and four As, it has 1 P at 2.49 Å and 3 As at 2.52 Å, where Ga had 1 P at 2.39 Å and 3 As at 2.44 Å. At a charge of 0, it has 3 As at 2.56 Å and 1 P at 2.63 Å, where Ga had 1 P at 2.39 Å and 3 As at 2.44 Å.", "These energies put the crystal 5 meV per atom above its competing phases of other formulas, which is within the functional's error, so it is taken as level with them, which narrows the chemical potentials' range or fixes them.", "At a charge of +1 the defect can capture an electron from the conduction-band bottom, which frees 0.85 eV. The atoms then move, by 1.9 amu^½ Å in mass-weighted distance, and give 0.18 eV to phonons, so the emission peaks at 0.67 eV. Of that relaxation, 0.02 eV is the correction for the cell's size, mostly for the ions' polarisation beyond it. The motion and its forces are only those within the cell. By the forces that set off that motion, the phonons' mean energy is 28 meV, and so the Huang–Rhys factor is 6.4. That makes the band 0.17 eV wide at half its height in the cold, and 0.24 eV at 300 K. The two states' parabolas cross 0.63 eV up, which is the classical barrier to capture without light. Any error in HSE06's gap passes into these energies. Stiff modes rule the phonons' mean energy, so the Huang–Rhys factor is a lower bound. In our tests in GaN, this method's emission peaks were 0.15 to 0.9 eV too low.", "No run was made at a negative charge, since the search stops where PBEsol shows no level of the defect's own for more electrons, so such a state isn't ruled out."]}, "run_times": {"this_property": ["Our DFT code, r²SCAN single point (8 atoms, 54 k-points): 6 s on 4 vCPUs (AMD EPYC).", "Our DFT code, HSE06 single point with band energies (8 atoms, 5×5×5 k-mesh, bands at 2 k-points): 35 s on 16 vCPUs (AMD EPYC).", "Our DFT code, r²SCAN single point with band energies (8 atoms, 5×5×5 k-mesh, bands at 4 k-points): 7 s on 4 vCPUs (AMD EPYC).", "Our DFT code, r²SCAN DFPT Γ-point phonons, permittivity and Born charges with their ground state (8 atoms, 128 k-points, 432-point k-mesh for the density and further k-points of its own for the field's response): 66 s on 16 vCPUs (AMD EPYC).", "pydefect, finite-size charge corrections, 7 runs: 2 to 3 s each on 4 vCPUs, summing to 15 s.", "Its runs, timed or not, include those on the perfect crystal, and any on an element, but not those behind its hull of competing phases."]}}